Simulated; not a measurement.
{"formula": "PbTaF7", "space_group": "P2_1/m", "property": "Seebeck coefficient against doping and temperature", "of": {"carriers": "holes"}, "method": {"name": "Boltzmann equation at a constant relaxation time, on HSE06's bands with spin–orbit coupling, as our own script fitted them to its levels and r²SCAN's", "program": "The DFT code and BoltzTraP2 26.3.1", "known_error": "In our only tests with gaps over 1 eV in r²SCAN, on three oxides and TiCoSb, whose gaps reach 2.2 eV, it fell short of all 14 measured coefficients, typically by a third."}, "notes": ["BoltzTraP2 interpolated the bands from 282 k-points that symmetry leaves distinct, and misses further points near the edges by about 1 meV.", "Each mass is that of one parabolic band with as many holes and the same conductivity or Seebeck coefficient.", "The values without an axis are for grains of all orientations side by side. In so low a symmetry the axes are the conductivity's principal ones, which are found anew at each doping and temperature.", "While one sign of carrier conducts, the coefficient depends on how the relaxation time changes with energy, and not on its length. The second set of values has scattering in proportion to the density of states, which in doped crystals missed measurements by more, nearly always falling short, and sometimes had the wrong sign.", "Doping only moves the Fermi level in the static crystal's bands, which is crude at 10²¹ per cm³. Phonon drag and polarons are left out, and whether the crystal can be so doped or so heated isn't calculated.", "The remaining notes are on the crystal's structure and ground state.", "The gap of a halide in r²SCAN is typically 25 to 35% too narrow, by our tests.", "With spin–orbit coupling a gap in r²SCAN is usually too narrow, so it needn't be nearer the real one than the gap without."], "caution": "Some of these results are doubtful; see the notes after them.", "values": {"net_doping_per_cm3": [1e+18, 1e+19, 1e+20, 1e+21], "seebeck_coefficient_microvolt_per_K": {"300 K": [675, 477, 280, 98], "600 K": [744, 545, 347, 154], "900 K": [778, 580, 381, 184]}, "seebeck_coefficient_with_scattering_by_density_of_states_microvolt_per_K": {"300 K": [645, 447, 253, 74], "600 K": [714, 516, 318, 126], "900 K": [751, 553, 355, 159]}, "seebeck_coefficient_by_axis_microvolt_per_K": {"best conducting": {"300 K": [659, 461, 264, 80], "600 K": [721, 522, 324, 130], "900 K": [754, 556, 357, 160]}, "second": {"300 K": [691, 492, 295, 120], "600 K": [760, 561, 363, 180], "900 K": [806, 608, 409, 210]}, "third": {"300 K": [706, 508, 313, 112], "600 K": [775, 577, 378, 166], "900 K": [789, 590, 392, 192]}}, "conductivity_over_relaxation_time_1e18_per_ohm_m_s": {"300 K": [0.01, 0.1, 1.0, 10], "600 K": [0.0096, 0.096, 0.95, 9.1], "900 K": [0.0086, 0.086, 0.86, 8.1]}, "conductivity_over_relaxation_time_by_axis_1e18_per_ohm_m_s": {"best conducting": {"300 K": [0.018, 0.18, 1.8, 15], "600 K": [0.014, 0.14, 1.4, 12], "900 K": [0.012, 0.12, 1.2, 10]}, "second": {"300 K": [0.0066, 0.066, 0.67, 7.5], "600 K": [0.0071, 0.071, 0.72, 7.7], "900 K": [0.0073, 0.073, 0.74, 7.5]}, "third": {"300 K": [0.0057, 0.057, 0.59, 7.4], "600 K": [0.0071, 0.071, 0.71, 7.3], "900 K": [0.0069, 0.069, 0.69, 6.7]}}, "fermi_level_below_the_valence_band_top_eV": {"300 K": [-0.14, -0.08, -0.02, 0.08], "600 K": [-0.33, -0.21, -0.09, 0.06], "900 K": [-0.54, -0.36, -0.18, 0.02]}, "conductivity_mass_in_electron_masses": {"300 K": [2.8, 2.8, 2.8, 2.8], "600 K": [2.9, 2.9, 3.0, 3.1], "900 K": [3.3, 3.3, 3.3, 3.5]}, "seebeck_mass_in_electron_masses": {"300 K": [4.1, 4.1, 4.0, 3.5], "600 K": [3.5, 3.5, 3.4, 3.2], "900 K": [3.0, 3.0, 3.0, 2.8]}, "highest_power_factor_over_relaxation_time_1e10_W_per_m_K2_s": {"300 K": 11, "600 K": 22, "900 K": 28}, "doping_at_that_power_factor_per_cm3": {"300 K": 5e+20, "600 K": 8e+20, "900 K": 1e+21}, "seebeck_coefficient_at_that_power_factor_microvolt_per_K": {"300 K": 155, "600 K": 172, "900 K": 184}, "gap_of_these_bands_eV": 6.33}, "structure": {"cell": {"a": 4.9, "b": 7.32, "c": 6.79, "beta": 93.92}, "sites": [["Pb", "2e", 0.0147, 0.25, 0.3187], ["Ta", "2e", 0.4639, 0.25, 0.7841], ["F", "2e", 0.1614, 0.25, 0.9488], ["F", "2e", 0.5937, 0.25, 0.5118], ["F", "2e", 0.6381, 0.25, 0.0543], ["F", "4f", 0.1969, 0.0774, 0.6403], ["F", "4f", 0.3264, 0.5303, 0.2097]], "relaxed_in": "r²SCAN", "starting_structure": "a calculated one from the Materials Project"}, "ground_state": {"method": "r²SCAN", "program": "dft", "energy_above_hull_meV_per_atom": 0, "magnetic_order": "none"}, "notes_on_the_results": {"notes": ["The bands are r²SCAN's, corrected by a fit to HSE06's own levels at 39 k-points. Near the edges the fit misses a point that is left out of it by about 2 meV, on average.", "The bands have a gap of 6.33 eV, against a gap of 5.27 eV in r²SCAN with spin–orbit coupling.", "Within 0.3 eV of their top, the valence bands have maxima at the zone-boundary point k = (0, 0, 0.5) (one valley). Here k is in the reciprocal axes of the conventional cell. Valleys with a barrier of under 15 meV between them count as one.", "The highest power factor is sought among the dopings of 10¹⁷ to 10²¹ per cm³ that give the coefficient the carriers' own sign, and leave the Fermi level within 0.5 eV of the gap. At 900 K it is still rising at one of those limits."]}, "run_times": {"this_property": ["r²SCAN+SOC single point with band energies, 8 runs (18 atoms, 40 k-points): from 14 s (bands at 14 k-points) to 35 s (bands at 68 k-points) on 16 vCPUs (AMD EPYC), summing to 3.1 min.", "Gaussian-process model of a hybrid's correction to the bands, 3 runs: 2 to 3 s each on 4 vCPUs, summing to 7 s.", "HSE06+SOC single point with band energies, 2 runs (18 atoms, 16 k-points, light settings): 94 s (bands at 12 k-points) and 2.9 min (bands at 18 k-points) on 16 vCPUs (AMD EPYC).", "BoltzTraP2, band interpolation and Boltzmann transport (18 atoms, 10 bands, 282 irreducible k-points): 8 s on 4 vCPUs (Intel Xeon).", "BoltzTraP2, band interpolation and search for valleys (18 atoms, 10 bands, 282 irreducible k-points): 3 s on 4 vCPUs (Intel Xeon).", "Together these used 2.0 vCPU-hours."]}}